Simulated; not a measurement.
{"series": "Ions by the loss of F from XeFₙ, in the gas", "what_changes": "the number of F ligands, n", "about": "These values are gathered from the members' own records, and the series may have further members that aren't given here. A pair of members is compared in the methods that have both. The methods disagree on it if two put it in opposite orders, each by more than any stated margin, and it's otherwise too close to tell if one is within that margin. Signs are counted likewise. A percentage is null where the mean size is within the margin. Agreement between methods doesn't show that they're right.", "quantities": [{"quantity": "the threshold at 0 K of dissociative attachment, with the electron on what is lost, in eV", "methods_and_checks": ["A threshold is the least energy that an electron has to bring for the parts at rest, with no barrier or resonance calculated, and a negative one means that the step gives out energy. Single points in PySCF, in a triple-zeta basis with diffuse functions (quadruple zeta for CCSD(T)), on ωB97X-D3(BJ) structures, with a shared spin–orbit shift and, unless the value is vertical, zero-point energy. A member may never have been made. Each ion has the lowest form that any start reached. Other isomers weren't searched for, and may lie lower. Thresholds of attachment aren't checked against measurements."], "members": [{"member": "e⁻ + XeF → Xe + F⁻", "ωB97M-V": -3.05, "PBE0-D3(BJ)": -2.84, "r²SCAN-D4": -2.77, "B2GP-PLYP-D3(BJ)": -3.24, "CCSD(T)": -3.22}, {"member": "e⁻ + XeF2 → XeF + F⁻", "ωB97M-V": -1.12, "PBE0-D3(BJ)": -1.03, "r²SCAN-D4": -0.96, "B2GP-PLYP-D3(BJ)": -1.02, "CCSD(T)": -0.82}, {"member": "e⁻ + XeF3 → XeF2 + F⁻", "ωB97M-V": -3.15, "PBE0-D3(BJ)": -2.93, "r²SCAN-D4": -2.78, "B2GP-PLYP-D3(BJ)": -3.37, "CCSD(T)": -3.32}, {"member": "e⁻ + XeF4 → XeF3 + F⁻", "note": "ωB97M-V is 0.35 eV from CCSD(T) for this value, so the main value is unsure.", "ωB97M-V": -1.19, "PBE0-D3(BJ)": -1.06, "r²SCAN-D4": -0.88, "B2GP-PLYP-D3(BJ)": -1.03, "CCSD(T)": -0.84}], "agreement": {"margin": 0.05, "all methods": {"on_each_member's_sign": {"agree": 4, "disagree": 0}, "on_each_pair's_order": {"agree": 4, "disagree": 1, "too_close_to_tell": 1}}, "PBE0-D3(BJ) against ωB97M-V": {"on_each_member's_sign": {"agree": 4, "disagree": 0}, "on_each_pair's_order": {"agree": 5, "disagree": 0, "too_close_to_tell": 1}, "mean_difference": 0.162, "mean_absolute_difference_as_percent_of_the_mean_size": 7.6, "mean_absolute_difference_in_changes_between_members_as_percent_of_their_mean_size": 5.9}, "r²SCAN-D4 against ωB97M-V": {"on_each_member's_sign": {"agree": 4, "disagree": 0}, "on_each_pair's_order": {"agree": 4, "disagree": 1, "too_close_to_tell": 1}, "mean_difference": 0.28, "mean_absolute_difference_as_percent_of_the_mean_size": 13.2, "mean_absolute_difference_in_changes_between_members_as_percent_of_their_mean_size": 8.3}, "B2GP-PLYP-D3(BJ) against ωB97M-V": {"on_each_member's_sign": {"agree": 4, "disagree": 0}, "on_each_pair's_order": {"agree": 5, "disagree": 0, "too_close_to_tell": 1}, "mean_difference": -0.0375, "mean_absolute_difference_as_percent_of_the_mean_size": 7.9, "mean_absolute_difference_in_changes_between_members_as_percent_of_their_mean_size": 18.0}, "CCSD(T) against ωB97M-V": {"on_each_member's_sign": {"agree": 4, "disagree": 0}, "on_each_pair's_order": {"agree": 5, "disagree": 0, "too_close_to_tell": 1}, "mean_difference": 0.0775, "mean_absolute_difference_as_percent_of_the_mean_size": 11.6, "mean_absolute_difference_in_changes_between_members_as_percent_of_their_mean_size": 25.5}}}, {"quantity": "the threshold at 0 K of dissociative ionisation, in eV", "methods_and_checks": ["A threshold is the least energy that an electron has to bring for the parts at rest, with no barrier or resonance calculated, and a negative one means that the step gives out energy. Single points in PySCF, in a triple-zeta basis with diffuse functions (quadruple zeta for CCSD(T)), on ωB97X-D3(BJ) structures, with a shared spin–orbit shift and, unless the value is vertical, zero-point energy. A member may never have been made. Each ion has the lowest form that any start reached. Other isomers weren't searched for, and may lie lower. The check that follows covers only the members that are marked as within it. On 16 measured thresholds of dissociative ionisation (of halomethanes, three hydrides and three carbonyls), ωB97M-V is off by a mean of 0.25 eV (2.1%), which passes the limit of 3% that was set beforehand, as do its trends."], "members": [{"member": "e⁻ + XeF → Xe⁺ + F + 2 e⁻", "ωB97M-V": 12.21, "PBE0-D3(BJ)": 12.38, "r²SCAN-D4": 12.57, "B2GP-PLYP-D3(BJ)": 12.06, "CCSD(T)": 12.07}, {"member": "e⁻ + XeF2 → XeF⁺ + F + 2 e⁻", "ωB97M-V": 12.73, "PBE0-D3(BJ)": 12.84, "r²SCAN-D4": 13.05, "B2GP-PLYP-D3(BJ)": 12.78, "CCSD(T)": 12.79}, {"member": "e⁻ + XeF3 → XeF2⁺ + F + 2 e⁻", "ωB97M-V": 12.48, "PBE0-D3(BJ)": 12.48, "r²SCAN-D4": 12.56, "B2GP-PLYP-D3(BJ)": 12.46, "CCSD(T)": 12.39}, {"member": "e⁻ + XeF4 → XeF3⁺ + F + 2 e⁻", "ωB97M-V": 12.95, "PBE0-D3(BJ)": 13.06, "r²SCAN-D4": 13.27, "B2GP-PLYP-D3(BJ)": 13.09, "CCSD(T)": 13.01}], "agreement": {"margin": 0.05, "all methods": {"on_each_member's_sign": {"agree": 4, "disagree": 0}, "on_each_pair's_order": {"agree": 5, "disagree": 0, "too_close_to_tell": 1}}, "PBE0-D3(BJ) against ωB97M-V": {"on_each_member's_sign": {"agree": 4, "disagree": 0}, "on_each_pair's_order": {"agree": 6, "disagree": 0}, "mean_difference": 0.0975, "mean_absolute_difference_as_percent_of_the_mean_size": 0.8, "mean_absolute_difference_in_changes_between_members_as_percent_of_their_mean_size": 20.6}, "r²SCAN-D4 against ωB97M-V": {"on_each_member's_sign": {"agree": 4, "disagree": 0}, "on_each_pair's_order": {"agree": 5, "disagree": 0, "too_close_to_tell": 1}, "mean_difference": 0.27, "mean_absolute_difference_as_percent_of_the_mean_size": 2.1, "mean_absolute_difference_in_changes_between_members_as_percent_of_their_mean_size": 34.0}, "B2GP-PLYP-D3(BJ) against ωB97M-V": {"on_each_member's_sign": {"agree": 4, "disagree": 0}, "on_each_pair's_order": {"agree": 6, "disagree": 0}, "mean_difference": 0.005, "mean_absolute_difference_as_percent_of_the_mean_size": 0.7, "mean_absolute_difference_in_changes_between_members_as_percent_of_their_mean_size": 38.1}, "CCSD(T) against ωB97M-V": {"on_each_member's_sign": {"agree": 4, "disagree": 0}, "on_each_pair's_order": {"agree": 6, "disagree": 0}, "mean_difference": -0.0275, "mean_absolute_difference_as_percent_of_the_mean_size": 0.7, "mean_absolute_difference_in_changes_between_members_as_percent_of_their_mean_size": 30.4}}}, {"quantity": "the threshold at 0 K of dissociative attachment, with the electron on what remains, in eV", "methods_and_checks": ["A threshold is the least energy that an electron has to bring for the parts at rest, with no barrier or resonance calculated, and a negative one means that the step gives out energy. Single points in PySCF, in a triple-zeta basis with diffuse functions (quadruple zeta for CCSD(T)), on ωB97X-D3(BJ) structures, with a shared spin–orbit shift and, unless the value is vertical, zero-point energy. A member may never have been made. Each ion has the lowest form that any start reached. Other isomers weren't searched for, and may lie lower. Thresholds of attachment aren't checked against measurements."], "members": [{"member": "e⁻ + XeF2 → XeF⁻ (as loosely held pieces) + F", "note": "XeF⁻ has 1 stretched or broken Xe–F bond (3.03 Å). Without the long bond, its pieces are Xe (Hirshfeld charge -0.11) and F (Hirshfeld charge -0.89). So this value isn't comparable with an intact ion's.", "ωB97M-V": -1.12, "PBE0-D3(BJ)": -0.94, "r²SCAN-D4": -0.74, "B2GP-PLYP-D3(BJ)": -1.15, "CCSD(T)": -0.97}, {"member": "e⁻ + XeF3 → XeF2⁻ + F", "ωB97M-V": -2.46, "PBE0-D3(BJ)": -2.4, "r²SCAN-D4": -2.29, "B2GP-PLYP-D3(BJ)": -2.66, "CCSD(T)": -2.27}, {"member": "e⁻ + XeF4 → XeF3⁻ + F", "ωB97M-V": -2.04, "PBE0-D3(BJ)": -1.85, "r²SCAN-D4": -1.58, "B2GP-PLYP-D3(BJ)": -2.03, "CCSD(T)": -1.76}], "agreement": {"margin": 0.05, "all methods": {"on_each_member's_sign": {"agree": 3, "disagree": 0}, "on_each_pair's_order": {"agree": 3, "disagree": 0}}, "PBE0-D3(BJ) against ωB97M-V": {"on_each_member's_sign": {"agree": 3, "disagree": 0}, "on_each_pair's_order": {"agree": 3, "disagree": 0}, "mean_difference": 0.143, "mean_absolute_difference_as_percent_of_the_mean_size": 7.7, "mean_absolute_difference_in_changes_between_members_as_percent_of_their_mean_size": 9.7}, "r²SCAN-D4 against ωB97M-V": {"on_each_member's_sign": {"agree": 3, "disagree": 0}, "on_each_pair's_order": {"agree": 3, "disagree": 0}, "mean_difference": 0.337, "mean_absolute_difference_as_percent_of_the_mean_size": 18.0, "mean_absolute_difference_in_changes_between_members_as_percent_of_their_mean_size": 21.6}, "B2GP-PLYP-D3(BJ) against ωB97M-V": {"on_each_member's_sign": {"agree": 3, "disagree": 0}, "on_each_pair's_order": {"agree": 3, "disagree": 0}, "mean_difference": -0.0733, "mean_absolute_difference_as_percent_of_the_mean_size": 4.3, "mean_absolute_difference_in_changes_between_members_as_percent_of_their_mean_size": 15.7}, "CCSD(T) against ωB97M-V": {"on_each_member's_sign": {"agree": 3, "disagree": 0}, "on_each_pair's_order": {"agree": 3, "disagree": 0}, "mean_difference": 0.207, "mean_absolute_difference_as_percent_of_the_mean_size": 11.0, "mean_absolute_difference_in_changes_between_members_as_percent_of_their_mean_size": 9.7}}}]}